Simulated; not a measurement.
{"formula": "PbHg2S2I2", "space_group": "P4/mbm", "property": "refractive index and optical absorption", "method": {"name": "r²SCAN with spin–orbit coupling, by independent particles, with the shift that would give HSE06's gap without the coupling, and without excitons, local fields or phonons", "program": "dft", "known_error": "In our tests it missed 15 measured gaps of compounds of Tl, Pb or Bi by 0.4 eV on average, mostly too low, and eight refractive indices were 4% too high."}, "notes": ["Each transition is smeared by 0.1 eV, which limits how well an onset is placed.", "In our tests on five halides of Tl or Pb, HSE06's gap with the coupling was 0.4 to 1.0 eV narrower than the measured one.", "The remaining notes are on the crystal's structure and ground state.", "Without spin–orbit coupling, the gap in r²SCAN+rVV10 of a compound of Pb, Bi or Po can be far wider than the real one, as it is in PbTe and Bi₂Te₃.", "With spin–orbit coupling a gap in r²SCAN+rVV10 is usually too narrow, so it needn't be nearer the real one than the gap without."], "caution": "Some of these results are doubtful; see the notes after them.", "structure": {"cell": {"a": 13.591, "c": 4.593}, "sites": [["Pb", "4g", 0.1339, 0.6339, 0], ["Hg", "8j", 0.0873, 0.1677, 0.5], ["S", "8j", 0.0743, 0.7627, 0.5], ["I", "2a", 0, 0, 0], ["I", "2c", 0, 0.5, 0.5], ["I", "4g", 0.3086, 0.8086, 0]], "relaxed_in": "r²SCAN+rVV10", "starting_structure": "a calculated one from the Materials Project"}, "values": {"refractive_index_at_long_wavelengths": 2.74, "electronic_permittivity": 7.53, "refractive_index_at_589_nm": 3.15, "refractive_index_at_589_nm_by_polarisation": {"across c": 3.17, "along c": 3.12}, "birefringence_at_long_wavelengths": 0.054, "birefringence_at_589_nm": 0.048, "abbe_number": null, "onset_of_direct_absorption_at_1_per_μm_eV": 2.23, "onset_above_band_gap_eV": 0.32, "onset_of_direct_absorption_at_10_per_μm_eV": 2.68, "direct_absorption_at_589_nm_per_μm": 0.39, "efficiency_of_an_ideal_solar_cell_0.5_μm_thick_by_direct_absorption_percent": 16.3}, "ground_state": {"method": "r²SCAN+rVV10", "program": "dft", "energy_above_hull_meV_per_atom": 0, "magnetic_order": "none"}, "notes_on_the_results": {"notes": ["Every transition is moved up by 0.48 eV, which without the coupling would make the least direct gap 2.39 eV, as in HSE06. The coupling narrows r²SCAN's least direct gap by 0.45 eV, to 1.47 eV, which the shift makes 1.94 eV. It narrows r²SCAN's band gap by 0.36 eV, and the same change turns the 2.28 eV in HSE06 into 1.92 eV.", "The absorption at 589 nm is rough: near that height above the edge, a sum on this k-mesh without the coupling is up to 30% off the converged absorption. The absorption that is given below without the coupling is the converged one.", "Some polarisation reaches 1 per μm at 2.18 eV, and at 2.35 eV all of them do, a spread of 0.17 eV. By axis, it is first reached at 2.18 eV across c and 2.35 eV along c.", "Up to 9 eV, the mean ε₂, smoothed by 0.1 eV, has a peak of 9.2 at 4.1 eV.", "Light of 589 nm lies above the direct gap, so the index there is the real part of a complex one, which we haven't tested and which can change fast with the wavelength. The mean index rises by 0.5066 from 656 to 486 nm, for an Abbe number of 4.3, which doesn't count, since the crystal absorbs at or near those wavelengths.", "Sunlight (AM1.5G) offers 16.6 mA/cm² above the band gap of 1.92 eV, of which a film 500 nm thick on a mirror, with no reflection at its front, absorbs 11.0. With only the radiative loss of a perfect absorber with that gap, a film's efficiency would be 16.3%.", "Without the coupling, by the same functional and shift, absorption would reach 1 per μm at 2.74 eV, which is 0.46 eV above its band gap of 2.28 eV; the index at 589 nm would be 2.93; a film's efficiency would be 7.9%.", "The remaining notes are on the crystal's structure and ground state.", "The ground state's band edges weren't searched for again with spin–orbit coupling, so its gap with that may be too wide."]}, "run_times": {"this_property": ["r²SCAN single point (28 atoms, 12 k-points): 18 s on 4 vCPUs (Intel Xeon).", "r²SCAN single point (28 atoms, 72 k-points): 9 s on 16 vCPUs (AMD EPYC).", "r²SCAN single point with band energies, 2 runs (28 atoms, 12 k-points): 21 s (bands at 20 k-points) and 22 s (bands at 50 k-points) on 16 vCPUs (AMD EPYC).", "HSE06 single point with band energies (28 atoms, 12 k-points, bands at 3 k-points): 69 s on 32 vCPUs (Intel Xeon).", "r²SCAN+SOC single point with band energies (28 atoms, 12 k-points, with a search for the band edges over many further k-points): 24 s on 16 vCPUs (AMD EPYC).", "r²SCAN+SOC single point with independent-particle optics (28 atoms, 20 k-points, 540-point k-mesh for the optics, 696 bands): 24 min on 16 vCPUs (Intel Xeon).", "r²SCAN single point with independent-particle optics (28 atoms, 20 k-points, 540-point k-mesh for the optics, 348 bands): 5.2 min on 16 vCPUs (Intel Xeon).", "r²SCAN single point with independent-particle optics (28 atoms, 24 k-points, 12-point k-mesh for the optics, 348 bands, k·p interpolation between the k-points): 4.8 min on 4 vCPUs (Intel Xeon).", "Together these used 9.1 vCPU-hours."]}}